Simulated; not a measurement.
{"material": "amorphous SiO₂/largely crystalline HfO₂ with an oxide layer of 50% Ga and 50% V", "family": "dipole layers between amorphous silica and largely crystalline hafnia", "design": {"dopant": "V", "codopant": "Ga", "share": 50}, "added_cations_1e14_per_cm2": {"Ga": 3.63, "V": 3.63}, "method": "Learned potentials made this structure. NEP89 quenched the two films, and PET-MAD relaxed them, and then, with every mass set to 25 u, melted the middle of the stack at 5000 K, held it at 3200 K for 4.5 ps, cooled it to 1400 K in 9 ps and then to 100 K, and relaxed it. r²SCAN at 500 eV (PAW, Γ point, dipole correction) then relaxed it for up to 12 steps, towards 0.12 eV/Å. Atoms tagged 0 stayed where the potentials put them, and those tagged 2 moved as one body. The undoped stacks' and crystalline oxides' values were calculated beforehand in the DFT code, with the same PAW files. A threshold shift is the vacuum step of a blank, which is the same stack with a layer of HfO₂, less this stack's.", "check_against_measurements": "This method missed its check: for six elements, differences between mean shifts were 0.32 V off, where 0.25 was allowed and predicting no change gives 0.44. That supports a large change's direction, and not its size. The other quantities are unchecked. No measured shift was compared for Ga. No measured shift was compared for V.", "limits": "There is no silicon channel, gate metal or fixed charge, and the layer was put at the interface by hand. The potentials have no explicit long-range electrostatics. PET-MAD's energies favour large dipoles more than r²SCAN's do, so it probably exaggerates differences between layers. The slab's free faces can set its gap. The melt's height is fixed by an assumed volume for each oxide, which the added thickness mostly repeats.", "note": "This is one small glass. Its step scatters from glass to glass by 0.6 to 1.2 V, depending on the layer, so only the mean of many is a prediction. A state's shares are as the DFT code divides it among the atoms, and another division would give other shares.", "zero_of_the_shifts": "The blank only adds HfO₂ to HfO₂, which should shift nothing, yet its vacuum step lies 0.26 ± 0.05 V from that of the stack with no layer, for an unknown cause. So the zero of these shifts is unsure by about that much, and those from the blank were mostly more negative than the measured ones. This layer's mean shift is negative from the blank and positive from the stack with no layer, so the calculation doesn't show which way it moves a threshold.", "threshold_shift_of_all_cells_V": {"mean": -0.063, "standard_error": 0.073, "cells": 124, "mean_from_the_stack_with_no_layer": 0.216}, "r2SCAN": {"vacuum_step_hafnia_less_silica_eV": -0.899, "slab_gap_eV": 2.06, "highest_filled_state_shares": {"Si": 0.0, "O": 0.95, "Hf": 0.02, "V": 0.01, "Ga": 0.02}, "lowest_empty_state_shares": {"Si": 0.03, "O": 0.27, "Hf": 0.0, "V": 0.7, "Ga": 0.0}, "threshold_shift_V": -0.341, "largest_force_left_eV_per_angstrom": 0.083, "dopants": {"Ga": {"effective_coordination_number": 3.92, "oxygen_bond_angstrom": 1.862, "share_of_its_oxygens_on_Si": 0.38, "share_of_its_oxygens_on_Hf": 0.56}, "V": {"effective_coordination_number": 3.72, "oxygen_bond_angstrom": 1.718, "share_of_its_oxygens_on_Si": 0.44, "share_of_its_oxygens_on_Hf": 0.44}}, "Si_O_Si_bridges": 42, "oxygens_on_one_Si": 12, "O_O_bonds": 0}, "structure_from_the_learned_potentials": {"cell_angstrom": [10.5, 10.5, 29.0], "elements": "Si Si O O O O Si Si O Si Si Si O O Si O O O O O Si Si Si O Si Si O O Si Si O Si O O O O O Si Si O O O O O O O O O O O Si O Si O O O Si O O O Si O O O O O O O O Si Si O O O O O Hf Hf Hf O O O Hf O O O O O Hf O Hf O Hf O O O O Hf O O Hf O Hf Hf Hf O O Hf Hf O Hf O O O O O Hf O O O O O Hf Hf Hf O Hf O Hf O O O O O O Hf O O O O O Hf O Hf O V Ga Ga V O O O Ga Ga O O O O O O O O O V O O O V", "tags": "111011101000100000101010100111110001000011100110010010100101111001100101112111111212122221212121122212221112112222121112212121122211112222221121111111111111111111111111", "positions_angstrom": [[1.392, 9.562, 12.429], [8.099, 1.059, 9.103], [1.955, 5.726, 9.5], [2.651, 1.291, 7.137], [0.961, 7.979, 12.961], [8.309, 8.694, 12.723], [4.481, 8.537, 12.278], [8.625, 1.405, 6.027], [8.068, 6.304, 12.104], [2.862, 2.906, 7.067], [1.826, 6.92, 8.42], [10.411, 3.842, 5.978], [9.108, 4.183, 13.311], [6.499, 3.457, 7.301], [7.624, 4.631, 7.345], [4.256, 3.054, 6.146], [7.015, 5.874, 6.521], [8.949, 10.359, 5.605], [7.476, 5.092, 16.614], [7.37, 8.236, 5.479], [9.445, 0.739, 11.79], [3.783, 0.12, 7.174], [2.476, 4.222, 9.82], [3.461, 9.398, 6.143], [7.413, 7.73, 11.748], [7.291, 8.768, 8.685], [8.755, 1.414, 7.671], [5.351, 3.472, 15.891], [6.74, 4.158, 15.494], [7.902, 3.896, 10.169], [10.415, 1.994, 12.054], [2.743, 4.043, 12.676], [2.096, 7.242, 5.274], [6.136, 8.044, 7.795], [7.091, 1.838, 5.541], [3.23, 2.503, 13.102], [9.135, 4.276, 6.89], [0.604, 6.722, 5.761], [6.324, 7.329, 6.332], [3.176, 3.6, 8.526], [2.114, 10.486, 13.557], [10.344, 9.98, 12.264], [7.453, 2.411, 9.691], [7.843, 4.937, 8.908], [9.776, 2.42, 5.396], [7.497, 8.084, 10.159], [1.708, 8.324, 9.201], [1.421, 3.504, 6.561], [3.222, 7.095, 7.597], [6.68, 4.953, 14.056], [3.409, 7.758, 6.119], [8.639, 8.682, 7.726], [7.733, 4.872, 12.82], [4.869, 7.239, 5.61], [4.058, 8.366, 10.693], [10.0, 7.893, 5.496], [8.78, 8.806, 6.078], [2.138, 9.934, 11.04], [7.026, 10.352, 8.933], [7.045, 4.12, 11.528], [0.238, 3.386, 11.316], [3.041, 5.143, 13.799], [1.262, 3.181, 10.077], [5.224, 0.85, 6.95], [3.758, 9.966, 8.635], [9.452, 4.019, 10.613], [3.385, 4.288, 11.176], [0.204, 5.249, 5.141], [0.657, 6.54, 7.379], [2.952, 9.179, 9.828], [5.748, 2.313, 6.429], [9.189, 0.565, 10.203], [6.469, 6.131, 20.253], [0.62, 6.194, 20.266], [7.884, 2.547, 23.854], [0.765, 2.494, 19.951], [9.871, 6.871, 16.741], [0.139, 4.456, 19.477], [5.169, 7.66, 19.744], [5.917, 1.598, 13.861], [0.483, 7.983, 17.942], [2.634, 6.052, 23.847], [7.369, 5.144, 18.652], [10.325, 2.55, 23.797], [0.166, 5.085, 17.485], [7.886, 6.046, 23.849], [2.627, 9.551, 23.851], [10.279, 7.803, 21.84], [9.03, 7.799, 23.426], [5.825, 9.602, 20.147], [6.443, 9.547, 22.326], [5.536, 0.7, 17.641], [9.031, 0.796, 23.429], [5.548, 4.282, 18.61], [7.556, 4.294, 22.037], [0.749, 0.311, 17.372], [2.98, 2.687, 17.147], [3.777, 0.798, 23.427], [5.029, 0.797, 21.842], [7.558, 0.795, 22.041], [1.916, 9.487, 18.252], [5.03, 7.796, 21.84], [3.777, 7.8, 23.424], [3.78, 4.299, 23.428], [9.561, 0.137, 16.412], [2.563, 8.705, 16.203], [2.216, 4.334, 18.78], [1.194, 6.052, 22.321], [1.982, 4.655, 16.603], [3.937, 0.804, 15.232], [6.444, 6.046, 22.325], [7.557, 7.798, 22.039], [5.029, 4.297, 21.844], [10.281, 0.798, 21.841], [6.328, 7.692, 18.104], [10.326, 6.051, 23.794], [8.672, 1.107, 19.872], [3.083, 0.478, 18.929], [3.794, 2.51, 20.111], [2.307, 7.802, 22.032], [2.308, 0.801, 22.035], [8.794, 9.652, 19.996], [6.442, 2.544, 22.327], [6.676, 9.371, 17.106], [1.191, 9.552, 22.321], [6.775, 1.928, 20.106], [5.037, 0.915, 19.665], [10.321, 9.552, 23.796], [1.194, 2.55, 22.323], [2.632, 2.551, 23.852], [10.146, 9.286, 14.869], [0.921, 3.578, 15.379], [3.69, 6.388, 20.029], [8.724, 3.816, 19.282], [5.068, 9.547, 23.794], [9.03, 4.296, 23.424], [5.074, 2.547, 23.8], [5.076, 6.051, 23.8], [7.879, 9.547, 23.859], [2.308, 4.3, 22.037], [8.902, 6.6, 18.629], [4.09, 4.51, 19.837], [10.28, 4.296, 21.838], [9.977, 8.0, 19.787], [9.623, 1.373, 14.843], [3.914, 7.868, 16.669], [9.872, 3.162, 14.609], [2.329, 2.226, 18.884], [9.698, 8.225, 13.708], [3.456, 7.903, 13.319], [8.09, 0.939, 12.632], [1.162, 6.403, 15.542], [2.216, 6.787, 14.07], [4.585, 1.985, 16.587], [7.402, 0.044, 15.424], [5.927, 7.848, 12.33], [1.089, 9.281, 20.096], [4.547, 10.162, 12.638], [8.607, 8.753, 16.868], [3.776, 8.434, 18.353], [1.121, 4.182, 12.425], [7.8, 2.901, 15.209], [8.501, 0.904, 17.955], [3.655, 0.861, 13.616], [9.244, 6.932, 14.654], [5.298, 8.596, 15.88], [3.592, 6.189, 16.546], [7.449, 1.325, 14.276]]}, "structure_after_r2SCAN": {"cell_angstrom": [10.5, 10.5, 29.0], "elements": "Si Si O O O O Si Si O Si Si Si O O Si O O O O O Si Si Si O Si Si O O Si Si O Si O O O O O Si Si O O O O O O O O O O O Si O Si O O O Si O O O Si O O O O O O O O Si Si O O O O O Hf Hf Hf O O O Hf O O O O O Hf O Hf O Hf O O O O Hf O O Hf O Hf Hf Hf O O Hf Hf O Hf O O O O O Hf O O O O O Hf Hf Hf O Hf O Hf O O O O O O Hf O O O O O Hf O Hf O V Ga Ga V O O O Ga Ga O O O O O O O O O V O O O V", "tags": "111011101000100000101010100111110001000011100110010010100101111001100101112111111212122221212121122212221112112222121112212121122211112222221121111111111111111111111111", "positions_angstrom": [[1.417, 9.7, 12.372], [8.097, 1.06, 9.102], [1.943, 5.735, 9.493], [2.651, 1.291, 7.137], [1.009, 8.116, 12.864], [8.329, 8.842, 12.625], [4.513, 8.671, 12.256], [8.625, 1.405, 6.027], [8.114, 6.419, 12.0], [2.862, 2.906, 7.067], [1.826, 6.92, 8.42], [10.411, 3.842, 5.978], [9.105, 4.302, 13.186], [6.499, 3.457, 7.301], [7.624, 4.631, 7.345], [4.256, 3.054, 6.146], [7.015, 5.874, 6.521], [8.949, 10.359, 5.605], [7.478, 5.349, 16.442], [7.37, 8.236, 5.479], [9.451, 0.838, 11.751], [3.783, 0.12, 7.174], [2.494, 4.249, 9.813], [3.461, 9.398, 6.143], [7.423, 7.832, 11.721], [7.291, 8.768, 8.685], [8.755, 1.414, 7.671], [5.314, 3.77, 15.702], [6.727, 4.408, 15.347], [7.902, 3.892, 10.144], [10.448, 2.066, 12.022], [2.727, 4.179, 12.637], [2.096, 7.242, 5.274], [6.136, 8.044, 7.795], [7.091, 1.838, 5.541], [3.198, 2.649, 13.068], [9.135, 4.276, 6.89], [0.604, 6.722, 5.761], [6.324, 7.329, 6.332], [3.176, 3.6, 8.526], [2.163, 10.628, 13.473], [10.359, 10.101, 12.273], [7.438, 2.407, 9.689], [7.843, 4.937, 8.908], [9.776, 2.42, 5.396], [7.5, 8.104, 10.132], [1.702, 8.326, 9.199], [1.421, 3.504, 6.561], [3.222, 7.095, 7.597], [6.686, 5.191, 13.914], [3.409, 7.758, 6.119], [8.639, 8.682, 7.726], [7.744, 5.009, 12.71], [4.869, 7.239, 5.61], [4.021, 8.403, 10.706], [10.0, 7.893, 5.496], [8.78, 8.806, 6.078], [2.12, 10.047, 10.959], [7.026, 10.352, 8.933], [7.037, 4.207, 11.468], [0.251, 3.451, 11.283], [2.987, 5.283, 13.768], [1.296, 3.198, 10.075], [5.224, 0.85, 6.95], [3.758, 9.966, 8.635], [9.46, 4.013, 10.541], [3.409, 4.38, 11.152], [0.204, 5.249, 5.141], [0.657, 6.54, 7.379], [2.934, 9.205, 9.815], [5.748, 2.313, 6.429], [9.23, 0.591, 10.165], [6.402, 6.479, 20.026], [0.57, 6.551, 20.027], [7.807, 2.911, 23.614], [0.731, 2.853, 19.753], [9.811, 7.156, 16.558], [0.078, 4.798, 19.275], [5.091, 7.994, 19.515], [5.865, 1.832, 13.68], [0.398, 8.34, 17.714], [2.557, 6.415, 23.608], [7.311, 5.451, 18.465], [10.249, 2.914, 23.557], [0.099, 5.4, 17.299], [7.809, 6.409, 23.61], [2.55, 9.914, 23.612], [10.202, 8.166, 21.601], [8.953, 8.162, 23.187], [5.777, 9.942, 19.878], [6.366, 9.91, 22.087], [5.496, 1.036, 17.452], [8.954, 1.16, 23.189], [5.482, 4.618, 18.39], [7.48, 4.657, 21.798], [0.688, 0.658, 17.191], [2.955, 3.01, 16.951], [3.701, 1.162, 23.187], [4.953, 1.161, 21.603], [7.482, 1.158, 21.801], [1.857, 9.808, 18.032], [4.953, 8.16, 21.6], [3.701, 8.163, 23.184], [3.703, 4.663, 23.189], [9.512, 0.35, 16.26], [2.507, 9.03, 16.01], [2.158, 4.678, 18.559], [1.117, 6.415, 22.081], [1.929, 4.951, 16.417], [3.95, 1.008, 15.137], [6.367, 6.409, 22.086], [7.481, 8.162, 21.799], [4.953, 4.661, 21.604], [10.204, 1.162, 21.602], [6.205, 7.943, 17.843], [10.25, 6.414, 23.554], [8.577, 1.458, 19.645], [3.022, 0.807, 18.708], [3.729, 2.858, 19.889], [2.231, 8.166, 21.793], [2.232, 1.165, 21.796], [8.726, 10.003, 19.791], [6.366, 2.908, 22.087], [6.609, 9.673, 16.958], [1.114, 9.915, 22.082], [6.691, 2.289, 19.87], [4.961, 1.254, 19.447], [10.245, 9.915, 23.557], [1.118, 2.914, 22.084], [2.556, 2.914, 23.613], [10.155, 9.379, 14.829], [0.842, 3.793, 15.301], [3.619, 6.73, 19.796], [8.668, 4.108, 19.079], [4.992, 9.91, 23.555], [8.954, 4.659, 23.185], [4.998, 2.91, 23.561], [4.999, 6.414, 23.56], [7.802, 9.911, 23.62], [2.232, 4.664, 21.798], [8.838, 6.908, 18.446], [4.023, 4.851, 19.616], [10.204, 4.66, 21.599], [9.906, 8.344, 19.565], [9.559, 1.548, 14.681], [3.882, 8.206, 16.452], [9.816, 3.339, 14.542], [2.267, 2.545, 18.674], [9.731, 8.377, 13.596], [3.518, 8.07, 13.34], [8.058, 1.077, 12.507], [1.107, 6.661, 15.395], [2.238, 6.97, 13.991], [4.554, 2.308, 16.416], [7.331, 0.275, 15.243], [5.95, 7.969, 12.315], [1.019, 9.627, 19.866], [4.579, 10.305, 12.545], [8.501, 9.012, 16.707], [3.714, 8.784, 18.138], [1.114, 4.311, 12.352], [7.753, 3.115, 15.091], [8.394, 1.169, 17.733], [3.695, 1.021, 13.525], [9.213, 7.064, 14.47], [5.243, 8.968, 15.668], [3.556, 6.528, 16.296], [7.399, 1.551, 14.12]]}, "run_times": ["melt and quench of 2 cells with the learned potential PET-MAD, 64 runs (168 atoms): 2,579 to 6,578 s each on 4 vCPUs (AMD EPYC, Intel Xeon).", "r²SCAN relaxation, 128 runs (168 atoms): 126 to 1,663 s each on 16 vCPUs (AMD EPYC, Intel Xeon).", "HSE06 single point, 4 runs (168 atoms): 616 to 1,709 s each on 16 vCPUs (AMD EPYC, Intel Xeon)."]}